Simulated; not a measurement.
{"reaction": "[GaMe2(OMe)]2 → 2 GaMe2(OMe)", "what": "Splitting the dimer of methoxodimethylgallium, in the gas", "ligands": {"Me": "methyl", "OMe": "methoxo"}, "about": "Each species is calculated as one uncharged molecule in vacuum, in its lowest form found, whatever its form in a real solid, liquid or vapour. Molecules are chosen to fill series, and some have never been made.", "series": ["Splitting the dimer of MMe2(OMe), in the gas", "Splitting the dimer of Ga(OMe)Z2, in the gas", "Splitting the dimer of GaMe2Z, in the gas"], "method": {"program": "The DFT code, in Gaussian basis sets, with all electrons and scalar relativity (X2C).", "structures": "Shapes, conformers and spins were searched with the learned potential OrbMol-v2. The lowest few of each spin were then relaxed in PBE0-D3(BJ), which also gave the harmonic vibrations. That used x2c-TZVPPall on C and H, and the energies' basis on other atoms.", "energies": "Single points on those structures, each with a search for lower electronic states, in x2c-TZVPPall (quadruple zeta from K on) with added diffuse functions, and with no counterpoise correction. Open shells are unrestricted, and so is a singlet where that lowers it. Each species has the spin that is lowest in ωB97M-V, which is the main method. ωB97M(2) is a double hybrid.", "CCSD(T)": "On restricted Hartree–Fock orbitals, in x2c-TZVPPall, plus MP2's change on going to x2c-QZVPPall with added diffuse functions. Hf to Hg instead have cc-pwCVTZ-PP and cc-pwCVQZ-PP, with core potentials. The valence is correlated, with any shells just under it, and the rest is frozen. It isn't extrapolated to a complete basis.", "thermal_terms": "An ideal gas at 1 bar, of rigid rotors with PBE0-D3(BJ)'s unscaled harmonic vibrations. The entropy of modes under about 100 cm⁻¹ is damped by Grimme's formula. Only one conformer counts, so entropies and free energies of floppy molecules are rough. All the methods share these terms, and the spin–orbit shift.", "charges_and_bond_orders": "Intrinsic charges and spin populations come from the DFT code's own form of intrinsic atomic orbitals, and bond orders are Wiberg–Mayer indices in similar orbitals.", "spin_orbit_coupling": "Only degenerate radicals' first-order lowering is counted, from their PBE0 orbitals, or for a free atom from the DFT code's built-in PBE atom."}, "check_against_measurements": "This reaction counts as unchecked, as the check had too few cases like it. On 20 measured enthalpies of splitting dimers (halides of Li, Na, K, Al, Ga, In, Sn and Fe, and Al2Me6), ωB97M-V is off by a mean of 5 kJ/mol (3.1%), and passes the marks that were set beforehand.", "check_of_the_search": "Of 139 random reactions that were searched again, with 2.5 times the effort and other random starts, 0 of 263 species and 2 of 32 saddles came out over 4 kJ/mol lower. The largest fall in a barrier was 41 kJ/mol (13%). The reaction enthalpies moved by a mean of 0.1 kJ/mol (0.04%). That leaves out 1 whose repeat hadn't ended.", "products_less_reactants": {"enthalpy_at_298_K_kJ_per_mol": {"ωB97M-V": 186.2, "PBE0-D3(BJ)": 178.6, "r²SCAN-D4": 185.0, "ωB97M(2)": 187.1, "CCSD(T)": 192.5}, "agreement": "The 5 values agree on its sign. They span 14 kJ/mol, or 7% of ωB97M-V's.", "its_parts_kJ_per_mol": {"ωB97M-V electronic energy": 192.5, "spin–orbit shift": 0.0, "PBE0-D3(BJ) zero-point energy": -7.0, "heating to 298 K": 0.7}, "PBE0-D3(BJ)_entropy_at_298_K_J_per_mol_K": 204, "ωB97M-V_Gibbs_energy_at_1_bar_kJ_per_mol": {"298 K": 125, "500 K": 84, "700 K": 44}, "D3(BJ)_dispersion's_part_of_PBE0's_value_kJ_per_mol": 24.3}, "ceilings_on_the_rate": {"method": "A rough ceiling, as no path was searched: the equilibrium constant, times the rate at which the two products would rejoin if every collision of hard spheres 5 Å across did so, and at most kT/h. A barrier to rejoining, a change of spin or the need to line up makes the real rate lower, perhaps by powers of ten. It's the forward rate alone, in the high-pressure limit, so a small molecule at a reactor's pressure can be far slower, and a surface far faster. The rates aren't checked against measurements, and an error of 10 kJ/mol changes one 8-fold at 300 °C. The methods share their entropies, whose error can be tenfold too, and isn't in the spread.", "200 °C": {"log10_of_the_rate_per_s": {"ωB97M-V": -0.5, "PBE0-D3(BJ)": 0.3, "r²SCAN-D4": -0.4, "ωB97M(2)": -0.6, "CCSD(T)": -1.2}, "spread_across_methods_in_powers_of_ten": 1.5, "in_ωB97M-V": {"set_by": "the products' parting", "ΔH_kJ_per_mol": 184, "log10_of_the_prefactor_of_exp(−ΔH/RT)_per_s": 19.7}}, "300 °C": {"log10_of_the_rate_per_s": {"ωB97M-V": 3.0, "PBE0-D3(BJ)": 3.7, "r²SCAN-D4": 3.1, "ωB97M(2)": 2.9, "CCSD(T)": 2.4}, "spread_across_methods_in_powers_of_ten": 1.3, "in_ωB97M-V": {"set_by": "the products' parting", "ΔH_kJ_per_mol": 182, "log10_of_the_prefactor_of_exp(−ΔH/RT)_per_s": 19.6}}, "400 °C": {"log10_of_the_rate_per_s": {"ωB97M-V": 5.4, "PBE0-D3(BJ)": 6.0, "r²SCAN-D4": 5.5, "ωB97M(2)": 5.4, "CCSD(T)": 4.9}, "spread_across_methods_in_powers_of_ten": 1.1, "in_ωB97M-V": {"set_by": "the products' parting", "ΔH_kJ_per_mol": 180, "log10_of_the_prefactor_of_exp(−ΔH/RT)_per_s": 19.4}}}, "species": [{"species": "[GaMe2(OMe)]2", "name": "methoxodimethylgallium dimer", "formula": "C6H18Ga2O2", "spin": "singlet", "starts_relaxed": {"by the learned potential": 64, "by DFT, until clearly higher": 2}, "in_PBE0-D3(BJ)": {"bonds_to_the_centre": [{"ligand": "Me", "count": 4, "distances_Å": {"Ga–C": 1.955}, "bond_order": 0.86, "relaxed_force_constant_N_per_m": 236, "ligand's_intrinsic_charge_e": -0.31}, {"ligand": "OMe", "count": 2, "binds": "bridging", "distances_Å": {"Ga–O": [1.962, 1.963]}, "sum_of_those_bonds'_orders": 0.94, "ligand's_intrinsic_charge_e": -0.37}], "angles_degrees": {"C–Ga–C": [130], "C–Ga–O": [108, 109, 110], "O–Ga–O": [82]}, "distance_between_the_centres_Å": 2.971, "bond_order_between_the_centres": 0.03, "centre's_charge_e": {"intrinsic": 1.0, "Bader": 1.55}, "dipole_moment_D": 0.09, "highest_filled_level_eV": -7.02, "orbital_gap_eV": 6.66, "zero_point_energy_kJ_per_mol": 601.2, "entropy_at_298_K_J_per_mol_K": 579, "strongest_harmonic_infrared_bands_[cm⁻¹,km/mol]": [[500, 258], [751, 108], [760, 107], [1104, 374], [3015, 126]], "atoms_Å": "Ga 0.000 0.000 0.000; C -0.039 -0.159 -1.948; H -0.079 -1.207 -2.249; H 0.854 0.287 -2.389; H -0.906 0.353 -2.372; C 0.239 1.584 1.122; H -0.488 2.356 0.862; H 0.102 1.331 2.175; H 1.235 2.014 0.999; C -2.592 -1.418 -0.019; O -1.448 -1.099 0.740; H -2.346 -2.023 -0.898; H -3.083 -0.502 -0.359; H -3.306 -1.974 0.594; Ga -0.351 -2.494 1.576; C -0.293 -2.191 3.507; H -0.243 -1.123 3.725; H -1.186 -2.593 3.989; H 0.574 -2.676 3.961; C -0.600 -4.156 0.577; H 0.119 -4.910 0.900; H -0.459 -3.988 -0.492; H -1.600 -4.567 0.732; C 2.295 -1.181 1.443; O 1.093 -1.445 0.758; H 2.129 -0.581 2.344; H 2.774 -2.119 1.737; H 2.988 -0.641 0.792"}}, {"species": "GaMe2(OMe)", "name": "methoxodimethylgallium", "formula": "C3H9GaO", "spin": "singlet", "starts_relaxed": {"by the learned potential": 24, "by DFT, until clearly higher": 1}, "in_PBE0-D3(BJ)": {"bonds_to_the_centre": [{"ligand": "Me", "count": 1, "distances_Å": {"Ga–C": 1.943}, "bond_order": 0.89, "relaxed_force_constant_N_per_m": 245, "ligand's_intrinsic_charge_e": -0.29}, {"ligand": "Me", "count": 1, "distances_Å": {"Ga–C": 1.953}, "bond_order": 0.87, "relaxed_force_constant_N_per_m": 234, "ligand's_intrinsic_charge_e": -0.3}, {"ligand": "OMe", "count": 1, "distances_Å": {"Ga–O": 1.79}, "bond_order": 0.85, "relaxed_force_constant_N_per_m": 345, "ligand's_intrinsic_charge_e": -0.45}], "angles_degrees": {"C–Ga–C": [131], "C–Ga–O": [112, 116]}, "centre's_charge_e": {"intrinsic": 1.04, "Bader": 1.47}, "dipole_moment_D": 1.65, "highest_filled_level_eV": -7.46, "orbital_gap_eV": 7.05, "zero_point_energy_kJ_per_mol": 297.1, "entropy_at_298_K_J_per_mol_K": 392, "strongest_harmonic_infrared_bands_[cm⁻¹,km/mol]": [[603, 79], [775, 69], [1135, 185], [2985, 95], [3043, 60]], "atoms_Å": "Ga 0.000 0.000 0.000; C 1.284 -0.989 1.072; H 2.225 -0.441 1.146; H 0.910 -1.134 2.087; H 1.477 -1.963 0.623; C -0.790 1.771 0.236; H -0.553 2.410 -0.617; H -0.421 2.252 1.142; H -1.878 1.699 0.300; C -1.435 -0.432 -2.390; O -0.518 -0.913 -1.450; H -0.976 -0.396 -3.385; H -2.304 -1.098 -2.450; H -1.806 0.576 -2.160"}}], "notes_on_the_results": {"remarks": ["The dimer is bridged by 2 OMe."]}, "run_times": ["search over shapes, conformers and spins, with the learned potential OrbMol-v2, 2 runs (14 to 28 atoms): 46 to 280 s each on 4 vCPUs (AMD EPYC, Intel Xeon).", "PBE0-D3(BJ) relaxations and vibrations, in the DFT code (28 atoms): 316 s on 16 vCPUs (AMD EPYC).", "single points in four functionals, with PBE0's charges and bond orders, in the DFT code (28 atoms): 156 s on 16 vCPUs (AMD EPYC).", "PBE0-D3(BJ) relaxations and vibrations, in the DFT code (14 atoms): 120 s on 4 vCPUs (AMD EPYC).", "single points in four functionals, with PBE0's charges and bond orders, in the DFT code (14 atoms): 87 s on 4 vCPUs (AMD EPYC).", "CCSD(T) in a triple-zeta basis, and MP2 in a quadruple-zeta one, in the DFT code (28 atoms): 42 s on one H200.", "CCSD(T) in a triple-zeta basis, and MP2 in a quadruple-zeta one, in the DFT code (14 atoms): 48 s on 16 vCPUs (AMD EPYC)."]}